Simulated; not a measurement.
{"formula": "InCrO4Cl", "space_group": "C2/m", "property": "effective masses", "method": {"name": "r²SCAN without spin–orbit coupling or phonons, as the bare bands' conductivity masses, averaged over each edge's carriers at 300 K", "program": "The DFT code and BoltzTraP2 26.3.1", "known_error": "We have no test on bands as narrow as its holes', whose masses depend strongly on the functional, and whose real carriers often hop as small polarons, while in our tests the electrons' masses of 12 semiconductors were 8% off HSE06's."}, "notes": ["A carrier's mass is the harmonic mean over directions.", "The distance to the next band is the least at one k-point, among the states within 0.1 eV of the edge.", "Coordinates of k are in the reciprocal axes of the conventional cell.", "The remaining notes are on the crystal's structure and ground state.", "In a chromate or an alkali metal's vanadate, the gap in r²SCAN can be too wide, as four were by 15 to 23% in our tests."], "caution": "Some of these results are doubtful; see the notes after them.", "values": {"electron_mass_mₑ": 2.8, "electron_masses_by_direction_mₑ": {"along b": 1.7, "at 3° from c": 3.0, "at 3° from the normal to the bc plane": 6.2}, "electron_density_of_states_mass_mₑ": 4.1, "effective_density_of_conduction_states_at_300_K_per_cm3": 2.1e+20, "conduction_bottom_at": "near k = (0.72, 0, −0.59)", "distance_to_the_next_conduction_band_eV": 0.34, "hole_mass_mₑ": 3.5, "hole_masses_by_direction_mₑ": {"along b": 1.7, "at 2° from a": 4.5, "at 2° from the normal to the ab plane": 17}, "hole_density_of_states_mass_mₑ": 4.7, "effective_density_of_valence_states_at_300_K_per_cm3": 2.6e+20, "valence_top_at": "near k = (0.03, 0, 0.11)", "distance_to_the_next_valence_band_eV": 0.03}, "structure": {"cell": {"a": 8.771, "b": 6.883, "c": 8.997, "beta": 116.46}, "sites": [["In", "4i", 0.0498, 0, 0.2244], ["Cr", "4i", 0.3103, 0, 0.6621], ["Cl", "4i", 0.2112, 0, 0.0533], ["O", "4i", 0.1307, 0, 0.6757], ["O", "4i", 0.2669, 0, 0.4647], ["O", "8j", 0.076, 0.3084, 0.2463]], "relaxed_in": "r²SCAN", "starting_structure": "a calculated one from the Alexandria database"}, "ground_state": {"method": "r²SCAN", "program": "dft", "energy_above_hull_meV_per_atom": 0, "magnetic_order": "none"}, "notes_on_the_results": {"notes": ["HSE06 puts the valence top at Γ, so the holes' masses may differ from these."]}, "run_times": {"this_property": ["r²SCAN single point with band energies, 4 runs (14 atoms, 48 k-points): from 6 s (bands at 72 k-points) to 50 s (bands at 295 k-points) on 16 vCPUs, summing to 91 s.", "r²SCAN single point with band energies, 2 runs (14 atoms, 48 k-points): 9 s (bands at 2 k-points) and 15 s (bands at 10 k-points) on 4 vCPUs (Intel Xeon).", "BoltzTraP2, band interpolation and Boltzmann transport (14 atoms, 8 bands, 337 irreducible k-points): 7 s on 4 vCPUs (Intel Xeon).", "Together these used 26 vCPU-minutes."]}}